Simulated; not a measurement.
{"formula": "C8H16HgMnN12S8", "space_group": "I-4", "property": "magnetic ordering temperature, exchange couplings and magnons", "method": {"name": "r²SCAN+rVV10 fit to collinear orders' energies, with a classical Monte Carlo", "program": "The DFT code and UppASD 6.0.2", "known_error": "On insulators in our tests, it came within a quarter of the measured ordering temperature for 8 of 17, and was mostly too high."}, "notes": ["These values belong to the calculated collinear order, which may well not be the real one, and another order would have others.", "The couplings are from the energies of collinear orders, with the relaxed crystal held. 12 runs were made, in cells of up to 184 atoms. The k-meshes have 18 to 40 points.", "The model leaves out anisotropy, which can hold a collinear order against a small gain.", "The Curie–Weiss temperature is much rougher than an ordering temperature, and can have the wrong sign where couplings compete.", "A coupling's neighbours are the number of such pairs that an atom of its first site has, on average.", "With the same couplings, quantum spins S would have mean-field and Curie–Weiss temperatures (S + 1)/S times as large as these classical ones.", "For Cr, Mn, Fe and Ni, r²SCAN's couplings are about 1.2 to 2.2 times too strong (judging by Alaei et al., arXiv:2504.15764). Classical spins order too low, which partly hides that in the temperature.", "The values leave out spin–orbit coupling.", "The remaining notes are on the crystal's structure and ground state.", "Without a U, the gap in r²SCAN+rVV10 of a compound with moments on an open d shell can be several times too narrow.", "r²SCAN+rVV10 can choose the wrong magnetic order, or give one to a crystal that really has none."], "caution": "Some of these results are doubtful; see the notes after them.", "structure": {"cell": {"a": 17.358, "c": 3.995}, "sites": [["Hg", "2a", 0, 0, 0], ["Mn", "2c", 0, 0.5, 0.25], ["C", "8g", 0.0468, 0.1974, 0.1947], ["C", "8g", 0.0992, 0.6289, 0.8678], ["N", "8g", 0.0275, 0.27, 0.2544], ["N", "8g", 0.0647, 0.5791, 1.0011], ["N", "8g", 0.1125, 0.1822, 0.041], ["H", "8g", 0.0237, 0.7179, 0.3643], ["H", "8g", 0.0626, 0.3142, 0.1908], ["H", "8g", 0.1279, 0.1272, -0.0133], ["H", "8g", 0.1456, 0.2261, -0.0472], ["S", "8g", 0.0148, 0.8732, 0.3417], ["S", "8g", 0.1458, 0.6983, 0.6894]], "relaxed_in": "r²SCAN+rVV10", "starting_structure": "a measured one from the Crystallography Open Database"}, "values": {"curie_temperature_K": null, "mean_field_temperature_K": null, "curie_weiss_temperature_K": -2.1, "model_keeps_the_order": false, "magnon_bandwidth_meV": null, "mean_spins_with_what_they_induce_μB": {"Mn": 5.0}, "chief_couplings": [{"pair": "Mn–Mn", "distance_Å": 4.0, "neighbours": 2, "J_meV": -0.26}, {"pair": "Mn–Mn", "distance_Å": 12.44, "neighbours": 8, "J_meV": 0.0}]}, "ground_state": {"method": "r²SCAN+rVV10", "program": "dft", "energy_above_hull_meV_per_atom": 87, "magnetic_order": "ferromagnetic", "kind_of_order_is_decided_in_this_method": false}, "notes_on_the_results": {"notes": ["They are fitted to E = −Σ J e·e over pairs of unit vectors, so a positive J favours parallel spins. There are 3 couplings, out to 12.4 Å, which take in those of longer bonds. Of the couplings, 1 is too small to tell from none, and taken as none. The fit misses the energies by 0.00 meV per spin, where those energies span 0.54 meV per spin. One of the orders lies 0.54 meV per spin below the calculated order.", "All of one atom's couplings add up to: Mn −0.55 meV.", "Cooled in UppASD, the model ends in a spiral or canted state, 0.54 meV per spin below this order. In that state the Mn–Mn pairs at 4.00 Å that are parallel in this order have a mean cosine of −1.00, and the Mn–Mn pairs at 12.44 Å that are parallel in this order have a mean cosine of 0.00.", "In a classical Monte Carlo (UppASD) it is disordered even at a twenty-fifth of the 2.0 K of mean field, so no ordering temperature or magnons are given. Its couplings of over a twentieth of the strongest join the spins only into chains.", "The remaining notes are on the crystal's structure and ground state.", "Its volume ends 5% smaller than in the measured structure from which it began. The calculation leaves out thermal and zero-point expansion.", "The magnetic order is undecided, since the lowest states are too close to rank with confidence."]}, "run_times": {"this_property": ["r²SCAN+rVV10 single point, 12 runs (spin-polarised): from 41 s (92 atoms, 24 k-points) to 4.7 min (92 atoms, 40 k-points) on 16 vCPUs (Intel Xeon), summing to 33 min.", "UppASD, classical Heisenberg Monte Carlo temperature scan with the model's ground state (1 spin and 5 couplings per cell, supercells of some thousands of spins): 22 s on 16 vCPUs (AMD EPYC).", "Together these used 8.9 vCPU-hours."]}}